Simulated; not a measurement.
{"formula": "CsCu2I2Cl", "space_group": "P2_1/m", "property": "electric field gradients and quadrupole couplings", "method": {"name": "r²SCAN+rVV10", "program": "dft", "known_error": "In our tests on 74 crystals, 83 quadrupole couplings of various elements lay typically 10% from the measured ones, and within 25% four times in five, though small ones can be far off."}, "notes": ["The gradients are for atoms at rest. Vzz is the tensor's principal value of largest size. A coupling is the size of eQVzz/h, for the isotope's tabulated quadrupole moment Q (Stone, IAEA, INDC(NDS)-0833, 2021). A site's number counts its element's sites in the structure's order.", "Spin–orbit coupling is left out, which can move the gradients at and beside I. In our tests it moved some heavy elements' by next to nothing, and Bi's in Bi₂Se₃ by over half.", "The remaining notes are on the crystal's structure and ground state.", "r²SCAN binds monovalent Cu in halides too weakly against divalent Cu and the metal, by 0.3 to 0.5 eV for each Cu atom in our tests against measurement. So it makes the real CuCl, CuBr and CuI unstable, and halides with less Cu too stable.", "r²SCAN+rVV10 puts Cu's and Ag's filled d levels too high, so such a compound's gap is typically 1 to 2 eV too narrow, and can close."], "caution": "Some of these results are doubtful; see the notes after them.", "structure": {"cell": {"a": 7.73, "b": 5.829, "c": 8.525, "beta": 108.05}, "sites": [["Cs", "2e", 0.1138, 0.25, 0.3192], ["Cu", "4f", 0.3863, 0.5224, 0.8541], ["I", "2e", 0.6384, 0.25, 0.4135], ["I", "2e", 0.6793, 0.25, 0.9041], ["Cl", "2e", 0.1456, 0.25, 0.7789]], "relaxed_in": "r²SCAN+rVV10", "starting_structure": "a calculated one, made by putting other elements into a structure from the Materials Project or the Crystallography Open Database and relaxing it with the learned potential PET-OMat"}, "values": {"sites": {"Cs": {"Vzz_1e21_V_per_m2": 4.65, "asymmetry": 0.07, "isotope": "133Cs", "quadrupole_coupling_size_MHz": 0.386, "highest_NQR_line_MHz": 0.083}, "Cu": {"Vzz_1e21_V_per_m2": -2.29, "asymmetry": 0.79, "Vzz_axis": "at 24° to its shortest bond (to Cl)", "isotope": "63Cu", "quadrupole_coupling_size_MHz": 12.2, "highest_NQR_line_MHz": 6.7}, "I1": {"Vzz_1e21_V_per_m2": 30.4, "asymmetry": 0.37, "isotope": "127I", "quadrupole_coupling_size_MHz": 506, "highest_NQR_line_MHz": 148}, "I2": {"Vzz_1e21_V_per_m2": 21.5, "asymmetry": 0.91, "isotope": "127I", "quadrupole_coupling_size_MHz": 357, "highest_NQR_line_MHz": 95.9}, "Cl": {"Vzz_1e21_V_per_m2": -7.01, "asymmetry": 0.26, "isotope": "35Cl", "quadrupole_coupling_size_MHz": 13.8, "highest_NQR_line_MHz": 7.0}}}, "ground_state": {"method": "r²SCAN+rVV10", "program": "dft", "energy_above_hull_meV_per_atom": 7, "magnetic_order": "none"}, "notes_on_the_results": {"notes": ["By Löwdin's projections, Cu's d orbitals hold 9.89 electrons, and dxy + dx²−y² − (dxz + dyz)/2 − dz² is −0.02, with z along the axis of Vzz. These counts move charge from anions to cations, so they compare only between sites with like neighbours, and to about 0.03 electron. A positive imbalance makes Vzz more positive, but uneven p orbitals, which aren't counted, often outweigh it.", "Where the asymmetry is near 1, Vzz's sign and axis say little."]}, "run_times": {"this_property": ["r²SCAN+rVV10 single point with electric field gradients (12 atoms, 120 k-points): 17 s on 16 vCPUs (Intel Xeon).", "r²SCAN+rVV10 single point (12 atoms, 120 k-points): 15 s on 16 vCPUs (Intel Xeon).", "Together these used 8.5 vCPU-minutes."]}}